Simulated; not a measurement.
{"formula": "ScTaV2O6", "space_group": "R3", "property": "magnetocrystalline anisotropy and orbital moments", "method": {"name": "r²SCAN with spin–orbit coupling, in the projected form, by second variation, without the spins' canting", "program": "dft", "known_error": "On insulators with first-row d³ or high-spin d⁵ ions in our tests, it missed the measured anisotropy by up to 0.35 meV per magnetic atom. On eight of those in the DFT code, second variation missed by up to 0.13 meV, which was half of that crystal's measured value, and gave the wrong sign for one with a tiny anisotropy. r²SCAN has no unique form for spins that can tilt. On 60 random magnets with small cells, in the DFT code but with older PAW data and coarser k-meshes, the spin–orbit part in its multicollinear form, which we trust less, differed from the projected form's by a median of 21%, and had the other sign for 6."}, "notes": ["In the calculated order, spins are opposed in all of the V1–V2 pairs at 3.85 Å and in none of the V1–V1 pairs at 5.22 Å. An element's sites are numbered as they come in the structure. The real crystal's pattern can be another.", "With so heavy an element, second variation can be a third off a self-consistent result.", "The anisotropy is for 0 K, and includes the dipolar energy. We haven't tested the orbital moments against measurements.", "The remaining notes are on the crystal's structure and ground state.", "In our tests on oxides, the gap in r²SCAN with a U missed measured ones by 0.5 eV on average, and was about as often too wide as too narrow.", "r²SCAN+U can choose the wrong magnetic order, or give one to a crystal that really has none."], "caution": "Some of these results are doubtful; see the notes after them.", "structure": {"cell": {"a": 5.225, "c": 14.32}, "sites": [["Sc", "3a", 0, 0, 0], ["Ta", "3a", 0, 0, 0.4961], ["V", "3a", 0, 0, 0.2979], ["V", "3a", 0, 0, 0.7978], ["O", "9b", 0.0304, 0.6892, 0.5613], ["O", "9b", 0.0417, 0.3651, 0.0658]], "relaxed_in": "r²SCAN+U (U = 1 eV on V)", "starting_structure": "a calculated one from the Alexandria database"}, "values": {"anisotropy_constant_MJ_per_m3": 0.036, "anisotropy_energy_meV_per_magnetic_atom": 0.013, "easy_axis": "c", "direction_is_clear_of_the_known_error": false, "orbital_moments_μB": {"spins along c": {"V1": -0.032, "V2": -0.025}, "spins along a": {"V1": -0.023, "V2": -0.026}}}, "ground_state": {"method": "r²SCAN+U", "program": "dft", "energy_above_hull_meV_per_atom": 6, "magnetic_order": "ferrimagnetic"}, "notes_on_the_results": {"notes": ["Spin–orbit coupling is added to the collinear state by second variation. In r²SCAN the spin moments within atomic spheres are V1 2.06, V2 −2.04 μB. This calculation leaves out the U, so its moments and gap differ from the ground state's. Without spin–orbit coupling, and on a rough k-mesh, the gap is about 1.3 eV.", "The easy axis comes out as c. Spins at right angles to it, along a, cost 0.0128 meV per magnetic atom more, so K = 0.0363 MJ/m³. K is less than semilocal functionals usually miss by in an insulator, so which direction is easier isn't settled.", "In meV per magnetic atom, the energy along a less that along c is made of +0.0174 from spin–orbit coupling in second variation and −0.0046 from the dipolar fields between the atoms (without a sample's shape). Half the change in each element's spin–orbit energy is Sc +0.0013, Ta +0.0039, V +0.0116, O +0.0006. That splits what two elements cause together equally between them, and would add up to the first part if second order were exact.", "Orbital moments are means over a site's atoms, projected on orthogonalised (Löwdin) atomic orbitals, in second variation, and positive where parallel to the atom's spin.", "The dipolar part is summed over the spin density of the run without spin–orbit coupling. It leaves out each atom's field on itself, taking an atom to be all the points that lie nearest to it. With touching spheres as the atoms, it would be −0.0033 meV per magnetic atom, in place of −0.0046.", "In its projected form, r²SCAN sees the spin density only along the direction that is being tested, so a tilt of the spins away from that direction has no exchange field. Symmetry lets the spins cant when they lie along some of these directions. The projected form leaves out the energy of that canting, which can exceed the whole anisotropy, and reverse its sign. Second variation in the multicollinear form, which includes canting but can also give an ion a false anisotropy, above all one of spin ½, would make the whole energy along a less that along c −0.0282 meV per magnetic atom, in place of +0.0128, and a the easiest direction.", "The finest k-mesh has 784 points, with a smearing of 0.05 eV. The directions are compared by their free energies at that smearing. The PAW data and the cutoff, of 594 eV, are the defaults of the DFT code.", "The remaining notes are on the crystal's structure and ground state.", "The lowest calculated mixture of competing phases rests on the fitted energy of V, with which that metal's compounds are usually off by 0.1 eV for each of its atoms, and seldom by over 0.3. Alloys and other metal-rich compounds of V are left out in r²SCAN+U, and one of them might lower the mixture.", "Its opposed V moments are equal, as in an antiferromagnet, and it counts as ferrimagnetic only because no symmetry relates their sites."]}, "run_times": {"this_property": ["r²SCAN single point (10 atoms, 98 k-points, spin-polarised): 16 s on 4 vCPUs (Intel Xeon).", "NumPy and SciPy, dipolar sum over the spin density: 6 s on 4 vCPUs (Intel Xeon).", "r²SCAN single point with force-theorem magnetic anisotropy, continued from the converged state, 3 runs (10 atoms, 98 k-points, spin-polarised): from 44 s to 2.8 min (784-point k-mesh for the non-self-consistent bands) on 4 vCPUs (Intel Xeon), summing to 5.7 min.", "Together these used 24 vCPU-minutes."]}}